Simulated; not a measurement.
{"formula": "YGaS3", "space_group": "Ama2", "property": "pair of antisites", "of": {"defect": "Ga and Y on each other's sites", "charge": 0}, "method": {"name": "r²SCAN+rVV10 supercell, relaxed in a fixed cell", "program": "dft", "known_error": "It wasn't checked against measurement; in our tests larger cells changed it by up to 0.52 eV, and may change it by more where the two atoms aren't neighbours or leave their sites."}, "notes": ["Two nearby atoms of unlike elements, from among Ga and Y, were exchanged in a supercell of 60 atoms that repeats every 11.5 Å, and all atoms were relaxed in the fixed cell.", "Only the neutral defect was calculated, though in a crystal with a gap a charged one may cost less.", "The remaining notes are on the crystal's structure and ground state.", "The gap in r²SCAN+rVV10 is typically 20 to 30% too narrow, by our tests."], "structure": {"cell": {"a": 3.861, "b": 20.722, "c": 6.328}, "sites": [["Y", "4b", 0.25, 0.1698, 0], ["Ga", "4b", 0.25, 0.3834, 0.0646], ["S", "4b", 0.25, 0.0713, 0.7063], ["S", "4b", 0.25, 0.2822, 0.2301], ["S", "4b", 0.25, 0.39, 0.7133]], "relaxed_in": "r²SCAN+rVV10", "starting_structure": "a calculated one from the Alexandria database"}, "values": {"energy_to_exchange_two_nearby_atoms_eV": 1.25}, "ground_state": {"method": "r²SCAN+rVV10", "program": "dft", "energy_above_hull_meV_per_atom": 63, "magnetic_order": "none"}, "notes_on_the_results": {"notes": ["The pair is Ga–Y (3.54 Å), whose exchange takes 1.25 eV.", "The mean distance to the atoms that were nearest to each site goes from 2.31 to 2.65 Å with Y on Ga's site (4 S, which end at 2.56 to 2.82 Å) and from 2.73 to 2.53 Å with Ga on Y's site (6 S, which end at 2.39 to 2.72 Å). The distances that shorten by 0.4 Å or more, to under 3.6 Å, are 1 S–Y from 4.00 to 2.95 Å and 1 S–S from 3.83 to 3.25 Å. In all, 1 Y and 1 S move by 0.7 to 0.9 Å.", "The crystal's gap in r²SCAN+rVV10 is 2.21 eV, and the swap leaves no level deep in it, and no free electrons or holes.", "A learned potential (PET-OMat) gave DFT its first guess, and found no other low minimum by pushing the atoms around this pair, leaving aside any in which it goes back."]}, "run_times": {"this_property": ["The learned potential PET-OMat, relaxations of a supercell with an antisite pair (60 atoms, 1 defect position): 29 s on 16 vCPUs (Intel Xeon).", "r²SCAN+rVV10 relaxation in a fixed cell, 2 runs (60 atoms, 4 k-points): 21 s (5 steps) and 22 s (6 steps) on 16 vCPUs (AMD EPYC).", "r²SCAN+rVV10 single point, 4 runs: from 8 s (10 atoms, 24 k-points) to 2.6 min (60 atoms, 4 k-points, spin-polarised) on 4 vCPUs, summing to 4.3 min.", "r²SCAN+rVV10 single point (60 atoms, 12 k-points): 4 s on one H100 GPU.", "Together these used 36 vCPU-minutes and 4 s of an H100.", "Its runs, timed or not, include those on the perfect crystal."]}}